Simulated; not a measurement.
{"material": "amorphous SiO₂/largely crystalline HfO₂ with an oxide layer of 50% Ba and 50% Mg, at 10.9×10¹⁴ cations/cm²", "family": "thinner and thicker dipole layers between amorphous silica and largely crystalline hafnia", "design": {"dopant": "Ba", "codopant": "Mg", "share": 50, "cations": 12}, "added_cations_1e14_per_cm2": {"Ba": 5.44, "Mg": 5.44}, "method": "Learned potentials made this structure. NEP89 quenched the two films, and PET-MAD relaxed them, and then, with every mass set to 25 u, melted the middle of the stack at 5000 K, held it at 3200 K for 4.5 ps, cooled it to 1400 K in 9 ps and then to 100 K, and relaxed it. r²SCAN at 500 eV (PAW, Γ point, dipole correction) then relaxed it for up to 12 steps, towards 0.12 eV/Å. Atoms tagged 0 stayed where the potentials put them, and those tagged 2 moved as one body. The undoped stacks' and crystalline oxides' values were calculated beforehand in the DFT code, with the same PAW files. A threshold shift is the vacuum step of a blank, which is the same stack with a layer of HfO₂, less this stack's. The blank's layer has as many cations as this one. What HSE06 adds to the blank is taken from a blank with eight. No cell was tested for whether bonds still join the silica to the hafnia.", "check_against_measurements": "At this dose the method failed its check. With La, Al and Y, mean shifts from the blank were 0.37 V off, where predicting no shift gives 0.29, though the three came out in the measured order. From the stack with no layer, which wasn't the check's zero, they were 0.20 V off. The measured values were interpolated or scaled from other doses, and the other elements and quantities are unchecked at this one. No measured shift was compared for Ba. Measured with Mg alone, in other stacks: −0.2 V (Ritzenthaler et al., ICICDT 2015) and −0.5 V (Sato et al., VLSI Symposium 2008), both at unknown doses.", "limits": "There is no silicon channel, gate metal or fixed charge, and the layer was put at the interface by hand. The potentials have no explicit long-range electrostatics. PET-MAD's energies favour large dipoles more than r²SCAN's do, so it probably exaggerates differences between layers. The slab's free faces can set its gap. The melt's height is fixed by an assumed volume for each oxide, which the added thickness mostly repeats.", "note": "This is one small glass. Its step scatters from glass to glass by 0.6 to 1.2 V, depending on the layer, so only the mean of many is a prediction. A state's shares are as the DFT code divides it among the atoms, and another division would give other shares.", "zero_of_the_shifts": "The blank only adds HfO₂ to HfO₂, which should shift nothing, yet its vacuum step lies 0.41 ± 0.05 V from that of the stack with no layer, for an unknown cause. So the zero of these shifts is unsure by about that much, and those from the blank were mostly more negative than the measured ones.", "threshold_shift_of_all_cells_V": {"mean": -1.386, "standard_error": 0.094, "cells": 127, "mean_from_the_stack_with_no_layer": -0.976}, "r2SCAN": {"vacuum_step_hafnia_less_silica_eV": 0.107, "slab_gap_eV": 3.873, "highest_filled_state_shares": {"O": 0.92, "Si": 0.0, "Hf": 0.05, "Ba": 0.02, "Mg": 0.01}, "lowest_empty_state_shares": {"O": 0.69, "Si": 0.26, "Hf": 0.0, "Ba": 0.03, "Mg": 0.01}, "threshold_shift_V": -2.385, "largest_force_left_eV_per_angstrom": 0.869, "dopants": {"Ba": {"effective_coordination_number": 6.04, "oxygen_bond_angstrom": 2.747, "share_of_its_oxygens_on_Si": 0.59, "share_of_its_oxygens_on_Hf": 0.52}, "Mg": {"effective_coordination_number": 4.16, "oxygen_bond_angstrom": 2.012, "share_of_its_oxygens_on_Si": 0.42, "share_of_its_oxygens_on_Hf": 0.75}}, "Si_O_Si_bridges": 38, "oxygens_on_one_Si": 20, "O_O_bonds": 0}, "structure_from_the_learned_potentials": {"cell_angstrom": [10.5, 10.5, 30.0], "elements": "O O O Si O O Si O O Si Si Si O O Si Si O Si O Si O Si Si Si O O Si O Si O O O Si Si O O Si O O Si O O Si O O O O O O O O O O Si O Si Si O O Si O O O O O O O O Si O O O O Hf Hf O O O O O O O O Hf Hf O O Hf O O O Hf O O O O Hf Hf O O O O Hf O Hf O O O Hf O Hf Hf O O O O O Hf Hf Hf O O O Hf Hf O O Hf O Hf O O O Hf O Hf O O O O Hf O Hf O Ba Mg Mg Ba O Mg O O Mg Ba O Ba Mg O O Ba Mg O Ba O O O O O", "tags": "011011110011110001000010000011011101011110111101000011001110011110001010212112212221211212111111112222111222212212111221122122111222221121122211111111111111111111111111", "positions_angstrom": [[9.99, 1.163, 5.372], [5.81, 2.34, 13.309], [8.748, 7.958, 13.721], [6.334, 0.602, 7.162], [10.061, 7.945, 9.299], [8.891, 10.431, 15.108], [9.067, 8.81, 15.018], [3.4, 10.364, 9.648], [8.33, 4.993, 7.864], [7.31, 4.896, 9.128], [0.965, 3.048, 8.893], [4.32, 8.998, 9.745], [8.065, 8.884, 10.474], [9.488, 6.479, 11.128], [10.016, 8.405, 7.752], [2.273, 7.023, 6.982], [2.165, 5.665, 6.084], [8.658, 7.44, 10.068], [5.89, 4.426, 8.448], [10.462, 2.546, 6.161], [2.137, 4.033, 8.153], [7.879, 7.685, 5.938], [4.585, 3.18, 13.935], [8.198, 4.75, 6.248], [9.816, 9.944, 7.252], [5.176, 10.099, 6.61], [4.969, 8.501, 6.832], [7.59, 0.715, 6.143], [6.572, 4.674, 15.428], [7.408, 6.501, 9.612], [8.616, 7.689, 7.376], [1.253, 0.396, 14.391], [0.137, 5.253, 11.135], [2.124, 0.495, 10.559], [2.608, 6.528, 8.507], [7.488, 3.968, 10.402], [9.007, 10.452, 5.926], [2.703, 1.067, 12.012], [4.114, 5.363, 10.491], [7.04, 10.134, 10.17], [3.404, 2.059, 14.345], [3.49, 7.952, 6.387], [6.506, 7.605, 16.222], [1.019, 9.914, 10.783], [0.171, 4.053, 9.968], [7.436, 3.542, 16.173], [8.546, 9.016, 5.175], [10.387, 4.726, 12.632], [6.987, 0.029, 8.527], [0.841, 7.789, 7.031], [8.214, 6.169, 5.405], [1.482, 3.083, 5.8], [3.392, 7.894, 10.558], [2.982, 0.541, 17.397], [6.249, 7.796, 6.094], [5.566, 3.624, 7.049], [2.982, 6.331, 10.049], [0.045, 8.435, 15.654], [1.722, 1.891, 9.751], [2.477, 4.132, 6.568], [10.492, 2.224, 7.744], [8.071, 8.174, 16.279], [7.295, 0.925, 11.026], [5.598, 9.425, 10.625], [5.058, 4.015, 15.29], [5.664, 2.043, 7.362], [4.088, 3.887, 6.421], [4.992, 8.235, 8.42], [2.668, 0.743, 13.653], [6.736, 4.058, 6.001], [1.51, 6.15, 10.837], [9.41, 3.754, 5.818], [3.695, 0.362, 22.811], [1.12, 9.128, 19.11], [2.282, 5.619, 23.296], [9.666, 2.038, 17.62], [0.166, 7.294, 18.866], [8.903, 2.12, 24.776], [8.905, 9.116, 24.777], [2.784, 5.715, 21.066], [1.167, 0.369, 23.011], [6.418, 3.87, 23.011], [0.845, 9.12, 24.823], [1.97, 8.606, 14.858], [10.199, 0.368, 24.403], [1.59, 7.682, 13.219], [7.639, 0.064, 19.164], [2.283, 9.118, 23.297], [5.712, 8.293, 17.492], [8.904, 5.62, 24.778], [9.608, 5.664, 15.803], [9.074, 3.798, 20.663], [0.472, 4.553, 17.926], [10.212, 9.279, 20.53], [7.908, 5.636, 21.188], [4.862, 1.909, 20.415], [3.83, 7.54, 20.703], [8.943, 0.49, 20.61], [8.946, 7.363, 22.819], [3.653, 9.116, 24.769], [8.947, 0.364, 22.82], [0.844, 2.12, 24.824], [10.471, 0.979, 16.132], [2.827, 7.054, 15.716], [1.442, 5.602, 19.338], [6.419, 0.371, 23.011], [3.694, 3.866, 22.813], [1.166, 3.869, 23.008], [4.946, 7.369, 24.398], [10.192, 2.102, 20.236], [7.535, 9.12, 23.304], [2.281, 2.12, 23.296], [7.75, 8.936, 21.18], [6.092, 2.119, 24.824], [5.303, 4.392, 19.61], [7.183, 5.149, 13.997], [2.519, 0.316, 19.008], [4.946, 0.368, 24.397], [10.199, 3.868, 24.402], [9.352, 3.89, 16.854], [2.447, 2.081, 21.27], [1.168, 7.368, 23.01], [6.42, 7.37, 23.013], [3.844, 3.682, 20.649], [4.946, 3.868, 24.397], [6.093, 5.618, 24.825], [8.288, 4.232, 18.872], [6.616, 8.808, 19.434], [5.596, 7.07, 20.071], [7.533, 2.12, 23.303], [3.652, 2.117, 24.767], [3.653, 5.62, 24.768], [0.846, 5.618, 24.823], [10.199, 7.368, 24.402], [2.427, 3.811, 19.262], [9.218, 7.282, 20.637], [3.696, 7.364, 22.812], [7.814, 2.171, 21.177], [4.867, 9.44, 20.226], [8.944, 3.867, 22.82], [7.534, 5.62, 23.305], [6.093, 9.121, 24.824], [3.6, 0.482, 20.751], [2.436, 9.097, 21.12], [1.689, 4.794, 14.766], [3.725, 7.858, 17.248], [0.996, 2.472, 18.686], [8.383, 2.619, 12.539], [10.216, 2.846, 15.287], [9.0, 6.027, 13.906], [2.728, 9.519, 16.823], [4.498, 0.966, 17.188], [6.795, 5.61, 19.502], [4.96, 2.911, 10.714], [2.735, 7.39, 18.941], [6.397, 2.312, 18.448], [1.064, 8.137, 11.449], [5.812, 8.071, 14.872], [8.036, 7.303, 19.018], [5.108, 6.697, 12.784], [9.617, 7.179, 17.16], [3.502, 9.878, 13.962], [5.796, 0.178, 15.052], [10.446, 5.458, 20.679], [6.458, 5.978, 16.456], [3.912, 4.276, 12.991], [1.83, 1.613, 16.957], [0.127, 10.078, 17.794]]}, "structure_after_r2SCAN": {"cell_angstrom": [10.5, 10.5, 30.0], "elements": "O O O Si O O Si O O Si Si Si O O Si Si O Si O Si O Si Si Si O O Si O Si O O O Si Si O O Si O O Si O O Si O O O O O O O O O O Si O Si Si O O Si O O O O O O O O Si O O O O Hf Hf O O O O O O O O Hf Hf O O Hf O O O Hf O O O O Hf Hf O O O O Hf O Hf O O O Hf O Hf Hf O O O O O Hf Hf Hf O O O Hf Hf O O Hf O Hf O O O Hf O Hf O O O O Hf O Hf O Ba Mg Mg Ba O Mg O O Mg Ba O Ba Mg O O Ba Mg O Ba O O O O O", "tags": "011011110011110001000010000011011101011110111101000011001110011110001010212112212221211212111111112222111222212212111221122122111222221121122211111111111111111111111111", "positions_angstrom": [[9.99, 1.163, 5.372], [6.401, 2.263, 13.09], [10.013, 7.982, 13.206], [6.334, 0.602, 7.162], [9.995, 7.965, 9.296], [9.704, 10.293, 14.766], [10.039, 8.722, 14.644], [3.344, 10.254, 9.471], [8.33, 4.993, 7.864], [7.31, 4.896, 9.128], [1.003, 3.011, 8.867], [4.346, 8.996, 9.723], [7.966, 8.778, 10.504], [9.389, 6.318, 11.005], [10.016, 8.405, 7.752], [2.273, 7.023, 6.982], [2.165, 5.665, 6.084], [8.615, 7.39, 10.021], [5.89, 4.426, 8.448], [10.462, 2.546, 6.161], [2.137, 4.033, 8.153], [7.879, 7.685, 5.938], [5.208, 3.037, 13.818], [8.198, 4.75, 6.248], [9.816, 9.944, 7.252], [5.176, 10.099, 6.61], [4.969, 8.501, 6.832], [7.59, 0.715, 6.143], [7.274, 4.538, 15.066], [7.324, 6.49, 9.577], [8.616, 7.689, 7.376], [1.979, 0.087, 14.129], [0.2, 5.294, 10.968], [2.214, 0.428, 10.487], [2.608, 6.528, 8.507], [7.544, 3.929, 10.347], [9.007, 10.452, 5.926], [3.064, 1.007, 11.782], [3.884, 5.219, 10.521], [7.077, 10.12, 10.154], [4.035, 1.879, 14.076], [3.49, 7.952, 6.387], [7.377, 7.46, 15.647], [1.133, 9.89, 10.889], [0.205, 4.041, 9.884], [8.311, 3.438, 15.617], [8.546, 9.016, 5.175], [10.677, 4.74, 12.459], [6.987, 0.029, 8.527], [0.841, 7.789, 7.031], [8.214, 6.169, 5.405], [1.482, 3.083, 5.8], [3.591, 7.833, 10.557], [3.906, 0.335, 16.89], [6.249, 7.796, 6.094], [5.566, 3.624, 7.049], [2.944, 6.376, 10.07], [0.926, 8.406, 15.476], [1.724, 1.829, 9.721], [2.477, 4.132, 6.568], [10.492, 2.224, 7.744], [8.974, 7.898, 15.633], [7.504, 0.841, 11.02], [5.575, 9.583, 10.574], [5.78, 3.827, 15.143], [5.664, 2.043, 7.362], [4.088, 3.887, 6.421], [4.992, 8.235, 8.42], [3.315, 0.597, 13.365], [6.736, 4.058, 6.001], [1.407, 6.359, 10.717], [9.41, 3.754, 5.818], [4.845, 0.119, 22.167], [2.223, 8.916, 18.718], [3.433, 5.375, 22.652], [10.399, 1.9, 17.23], [1.256, 7.135, 18.306], [10.053, 1.877, 24.131], [10.055, 8.873, 24.132], [3.89, 5.463, 20.438], [2.318, 0.126, 22.366], [7.569, 3.627, 22.367], [1.996, 8.876, 24.178], [2.829, 8.479, 14.531], [11.349, 0.125, 23.759], [2.214, 7.457, 13.037], [8.703, -0.18, 18.508], [3.434, 8.875, 22.652], [6.675, 8.273, 16.87], [10.054, 5.377, 24.134], [10.353, 5.559, 15.377], [10.13, 3.567, 20.062], [1.498, 4.385, 17.278], [11.329, 8.964, 20.142], [8.987, 5.412, 20.552], [6.004, 1.702, 19.795], [4.951, 7.29, 20.086], [10.181, 0.267, 19.784], [10.097, 7.12, 22.174], [4.804, 8.873, 24.125], [10.097, 0.121, 22.176], [1.995, 1.876, 24.18], [11.266, 0.814, 15.85], [3.92, 6.947, 15.149], [2.517, 5.388, 18.721], [7.57, 0.128, 22.366], [4.844, 3.623, 22.168], [2.316, 3.625, 22.364], [6.097, 7.125, 23.753], [11.368, 1.979, 19.68], [8.685, 8.877, 22.659], [3.432, 1.877, 22.651], [8.832, 8.649, 20.526], [7.243, 1.876, 24.18], [6.381, 4.162, 18.962], [7.742, 5.07, 13.612], [3.595, 0.144, 18.503], [6.096, 0.125, 23.752], [11.349, 3.625, 23.758], [10.233, 3.759, 16.389], [3.588, 1.864, 20.623], [2.318, 7.125, 22.366], [7.57, 7.127, 22.368], [4.932, 3.468, 20.008], [6.097, 3.625, 23.753], [7.244, 5.375, 24.181], [9.298, 4.076, 18.274], [7.709, 8.597, 18.836], [6.685, 6.831, 19.395], [8.684, 1.877, 22.658], [4.802, 1.874, 24.122], [4.804, 5.377, 24.123], [1.997, 5.374, 24.178], [11.349, 7.125, 23.758], [3.518, 3.622, 18.599], [10.3, 7.05, 20.046], [4.846, 7.121, 22.167], [8.974, 1.888, 20.487], [5.953, 9.188, 19.619], [10.094, 3.624, 22.176], [8.684, 5.376, 22.66], [7.243, 8.878, 24.18], [4.777, 0.279, 20.15], [3.536, 8.86, 20.477], [2.292, 4.781, 14.3], [4.735, 7.676, 16.748], [2.077, 2.316, 18.166], [8.835, 2.644, 12.298], [11.107, 2.609, 14.905], [9.525, 5.978, 13.61], [3.526, 9.272, 16.476], [5.403, 0.712, 16.522], [7.858, 5.384, 18.85], [5.1, 2.834, 10.654], [3.812, 7.133, 18.375], [7.448, 2.041, 17.806], [0.895, 8.195, 11.854], [6.791, 7.905, 14.237], [9.132, 7.101, 18.348], [5.361, 6.576, 12.545], [10.452, 6.984, 16.79], [4.231, 9.752, 13.533], [6.67, -0.003, 14.371], [11.532, 5.218, 20.038], [7.227, 5.876, 16.049], [4.503, 4.136, 12.902], [2.701, 1.363, 16.494], [0.98, 10.176, 17.84]]}, "run_times": ["melt and quench of 2 cells with the learned potential PET-MAD, 64 runs (168 atoms): 2,081 to 5,093 s each on 4 vCPUs (AMD EPYC, Intel Xeon).", "r²SCAN relaxation, 127 runs (168 atoms): 87 to 958 s each on 16 vCPUs (AMD EPYC, Intel Xeon).", "HSE06 single point, 4 runs (168 atoms): 447 to 773 s each on 16 vCPUs (AMD EPYC, Intel Xeon)."]}